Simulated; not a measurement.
{"formula": "Sc6As5Te", "space_group": "C2/m", "property": "relaxed structure and formation energy", "method": {"name": "r²SCAN", "program": "dft", "known_error": "On compounds other than oxides and halides in our tests, it missed measured formation enthalpies by 0.06 eV per atom and volumes by 1.6% on average. Its competing phases and elements may have used any of our builds. Put on one zero, their energies agreed within 0.13 meV per atom in nine of ten, but about one magnetic run in fifty ended in another state."}, "notes": ["A learned potential took the relaxation's first steps, and DFT finished it. No distortion of lower symmetry was looked for, except any that an order of spins or orbitals brings, so the crystal may be unstable against one.", "The values with spin–orbit coupling rest on a further run, with no atom moved. All the others leave it out.", "The hull is built from a list of measured and predicted phases of these elements, in the same method. Most of those were relaxed by a learned potential and then loosely by DFT, which in a few left the potential's cell as it was.", "In our tests the cohesive energies of 22 transition metals missed by 0.4 eV per atom on average, and a compound carries its elements' errors in proportion.", "The states at the Fermi level are averaged over about 0.1 eV.", "A label such as Sc1 counts that element's sites, in the structure's order.", "The formation energy is relative to hcp Sc (ferromagnetic in r²SCAN, unlike the real metal; the moments lower that metal by about 40 meV per Sc atom), black As (not its usual form) and trigonal Te.", "Our list of phases has no other structure of this formula, so none was compared."], "structure": {"cell": {"a": 6.796, "b": 11.75, "c": 6.787, "beta": 109.54}, "sites": [["Sc", "4i", 0.2351, 0, 0.7575], ["Sc", "8j", 0.2376, 0.1755, 0.2404], ["As", "2a", 0, 0, 0], ["As", "4g", 0, 0.3384, 0], ["As", "4h", 0, 0.1674, 0.5], ["Te", "2d", 0, 0.5, 0.5]], "relaxed_in": "r²SCAN", "before_relaxation": {"source": "a calculated one from the Alexandria database", "space_group": "C2/m", "cell": {"a": 6.807, "b": 11.764, "c": 6.802, "beta": 109.52}, "sites": [["Sc", "4i", 0.2348, 0, 0.7564], ["Sc", "8j", 0.2377, 0.1753, 0.2398], ["As", "2a", 0, 0, 0], ["As", "4g", 0, 0.339, 0], ["As", "4h", 0, 0.1677, 0.5], ["Te", "2d", 0, 0.5, 0.5]]}}, "values": {"formation_energy_eV_per_atom": -1.57, "energy_above_hull_meV_per_atom": 14, "cohesive_energy_eV_per_atom": 4.97, "band_gap_eV": 0.0, "states_at_fermi_level_per_eV_per_atom": 0.2, "unenhanced_sommerfeld_coefficient_mJ_per_K2_per_mol_of_atoms": 0.47, "density_g_per_cm3": 5.02, "volume_Å3_per_atom": 21.28, "magnetic_order": "none", "formation_energy_with_spin_orbit_eV_per_atom": -1.57, "band_gap_with_spin_orbit_eV": 0.0, "states_at_fermi_level_with_spin_orbit_per_eV_per_atom": 0.2, "dimensions_of_bonding": 3, "is_polar": false, "nearest_neighbours_Å": {"Sc–As": 2.65, "Sc–Te": 2.9}, "neighbours": {"Sc1": "5 As (1 at 2.65, 2 at 2.75 and 2 at 2.76 Å) and 1 Te at 2.90 Å [ScAs₅Te octahedron, angles 87 to 93°]", "Sc2": "5 As at 2.68 to 2.80 Å and 1 Te at 2.90 Å [ScAs₅Te octahedron, angles 86 to 93°]", "As1": "6 Sc (2 at 2.65 and 4 at 2.79 Å)", "As2": "6 Sc (2 at 2.68, 2 at 2.75 and 2 at 2.80 Å)", "As3": "6 Sc at 2.76 Å", "Te": "6 Sc at 2.90 Å"}, "shortest_distances_of_other_pairs_Å": {"Sc–Sc": 3.75}, "lowest_mixture_of_other_formulas": [{"formula": "ScAs", "space_group": "Fm-3m", "share_of_atoms": 0.5, "formation_energy_eV_per_atom": -1.593, "structure_is_from": "the Materials Project"}, {"formula": "Sc3As2Te", "space_group": "P6_3/mmc", "share_of_atoms": 0.5, "formation_energy_eV_per_atom": -1.576, "structure_is_by_analogy": true}], "energy_above_that_mixture_meV_per_atom": 14}, "notes_on_the_results": {"notes": ["Through its 5 As and 1 Te, each Sc shares edges with 12 Sc, and corners with 6 Sc (Sc–As/Te–Sc 173 to 180°).", "The relaxed crystal is itself among the listed phases, one from Alexandria.", "No lower state came from starting with parallel spins."]}, "run_times": {"relaxation_and_ground_state": ["The learned potential PET-MAD, first guess at the structure, which DFT may not use (12 atoms): 11 s on 4 vCPUs (Intel Xeon).", "r²SCAN single point, 2 runs (12 atoms): 15 s (135 k-points, light settings) and 29 s (36 k-points, spin-polarised) on 4 vCPUs (AMD EPYC).", "r²SCAN single point, 3 runs (12 atoms): from 9 s (135 k-points, spin-polarised, light settings) to 11 s (360 k-points) on 16 vCPUs (AMD EPYC), summing to 30 s.", "r²SCAN relaxation (12 atoms, 180 k-points, 4 steps): 17 s on 16 vCPUs (AMD EPYC).", "r²SCAN single point with band energies (12 atoms, 192 k-points, bands at 222 k-points): 14 s on 16 vCPUs (AMD EPYC).", "r²SCAN single point with density of states (12 atoms, 84 k-points, 672-point k-mesh for the density of states): 13 s on 16 vCPUs (AMD EPYC).", "r²SCAN+SOC single point with density of states (12 atoms, 84 k-points, 672-point k-mesh for the density of states): 48 s on 16 vCPUs (AMD EPYC).", "Together these used 36 vCPU-minutes."]}}